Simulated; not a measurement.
{"formula": "Pt(NH3)2Cl2", "space_group": "P-1", "property": "orbital make-up of the electronic states", "method": {"name": "r²SCAN+rVV10, with Löwdin's projections of the states", "program": "our DFT code", "known_error": "In our tests on 61 crystals, our DFT code and VASP agreed within 0.05 eV on a centre and 1 point on a share nine times in ten, but another choice of orbitals often changes a share by 10 to 60% of itself, and typically moves a centre by 0.1 eV, or by 0.3 for an early metal's d and 0.7 for a metal's p."}, "notes": ["Our DFT code projects the states on free atoms' orbitals, made orthogonal by Löwdin's method, and our own script averages over energy, so counts and shares are approximate.", "A shell's centre is the mean energy of the middle 80% of its filled states, over all its element's atoms, and its marks are the means around their 10% and 90% points. Its count includes its share of the bonds, so a formally empty shell has one too.", "What a shell has below the lowest energy that is counted, as in the 2s bands of N, O and F, is left out, so its count can be short.", "Energies are from the valence-band top, and states are counted down to −12 eV. A shell may have gaps between its marks, so its centre is a mean and needn't be a level. Weight in a distant band can pull a mark far out, and the centre too.", "The shares of the highest filled and the lowest empty state are means over any states that are degenerate with them. Those within 0.3 eV can differ, since a flatter band nearby can outweigh that state.", "The rest of the states lies in shells that aren't named, such as most elements' outer s, or in no orbital, as between the atoms. Most metals' empty p shells aren't projected on, so their neighbours' counts and shares take in part of that weight.", "These states are calculated without spin–orbit coupling, which would split Pt 5d."], "caution": "The crystal's structure or ground state is in some doubt; see the notes after the results.", "values": {"filled_shells": {"Pt 5d": {"electrons_per_atom": 8.6, "centre_eV": -2.49, "lower_mark_eV": -6.3, "upper_mark_eV": -1.0}, "N 2p": {"electrons_per_atom": 4.2, "centre_eV": -7.89, "lower_mark_eV": -9.2, "upper_mark_eV": -4.5}, "H 1s": {"electrons_per_atom": 0.5, "centre_eV": -8.66, "lower_mark_eV": -9.3, "upper_mark_eV": -5.5}, "Cl 3p": {"electrons_per_atom": 5.5, "centre_eV": -3.66, "lower_mark_eV": -5.3, "upper_mark_eV": -1.8}}, "shares_within_0.3_eV_of_the_valence_band_top_percent": {"Pt 5d": 81, "N 2p": 4, "Cl 3p": 3, "the rest": 11}, "shares_within_0.3_eV_of_the_conduction_band_bottom_percent": {"Pt 5d": 48, "Cl 3p": 18, "N 2p": 17, "H 1s": 3, "the rest": 15}, "shares_of_the_highest_filled_state_percent": {"Pt 5d": 81, "N 2p": 5, "Cl 3p": 3, "the rest": 11}, "shares_of_the_lowest_empty_state_percent": {"Pt 5d": 49, "Cl 3p": 16, "N 2p": 16, "H 1s": 3, "the rest": 17}}, "structure": {"cell": {"a": 6.207, "b": 6.444, "c": 6.675, "alpha": 69.31, "beta": 83.55, "gamma": 87.45}, "sites": [["Pt", "2i", 0.0292, -0.009, 0.2477], ["N", "2i", 0.1326, 0.2966, 0.6977], ["N", "2i", 0.2553, 0.8347, 0.7842], ["H", "2i", 0.0264, 0.4163, 0.7161], ["H", "2i", 0.2118, 0.3539, 0.546], ["H", "2i", 0.2376, 0.6839, 0.9053], ["H", "2i", 0.2433, 0.2758, 0.8053], ["H", "2i", 0.305, 0.8074, 0.6439], ["H", "2i", 0.3793, 0.9138, 0.8158], ["Cl", "2i", 0.2136, 0.318, 0.184], ["Cl", "2i", 0.3503, 0.787, 0.2958]], "relaxed_in": "r²SCAN+rVV10", "starting_structure": "a calculated one from the Materials Cloud three-dimensional crystals database, as copied in the data set Massive Atomic Diversity"}, "ground_state": {"method": "r²SCAN+rVV10", "program": "our DFT code", "energy_above_hull_meV_per_atom": 44, "magnetic_order": "none"}, "notes_on_the_results": {"notes": ["The remaining notes are on the crystal's structure and ground state.", "In our tests on crystals of molecules, so narrow a gap in r²SCAN+rVV10 was typically 25 to 40% narrower than HSE06's."]}, "run_times": {"this_property": ["Our DFT code, r²SCAN+rVV10 single point with density of states (22 atoms, 4×4×4 k-mesh, 9×9×9 k-mesh for the density of states): 27 s on 16 vCPUs (AMD EPYC)."]}}